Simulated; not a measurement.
{"material": "I4₁md NbP(103) on Cmcm Nb₂B₃(010)", "family": "joints between two conductors", "design": {"substrate": "Nb2B3", "film": "NbP", "fit": 1}, "method": "One abrupt interface between two stoichiometric slabs in vacuum, at 0 K, with the film strained to the substrate. Indices are on the axes of each space group's standard setting. Each crystal was relaxed beforehand in r²SCAN+rVV10 in VASP. The learned potential PET-MAD ranked its faces and endings, and with D3 chose the arrangement, and but for magnetic metals and some other magnets set the film's thinning and inner displacements and each slab's far face, which DFT holds as they are. r²SCAN+rVV10 in our DFT code (PAW, 480 eV, dipole correction) relaxed up to 6 Å on each side of the interface, and the same atoms of each slab alone, for up to three pairs of endings. The values are those of the pair with the highest work of separation less the cost of its two cuts, which is the potential's less what the bare slabs gain in DFT.", "check_against_measurements": {"summary": "The works were compared with published values for 30 pairs. The 6 pairs of solid elements, whose values rest on estimated surface energies, were 0.27 J/m² off (root mean square), but the 24 of a metal on a carbide, nitride or boride, mostly measured as liquid drops and then raised by 28% (the median by which the solid metals' calculated surface energies exceed their liquids' measured surface tensions), were 1.3 J/m² too high on average, and their differences hardly beat predicting none (1.15 against 1.26 J/m²). The work functions of 41 faces, nearly all of elements, were 0.31 eV off, and 0.11 eV too low on average. Works between other compounds, and the distance, are unchecked. About a fifth of the library was added after this comparison: most of its magnets, ordered alloys and semimetals, every crystal of over 24 atoms, and those with Pr, Nd or a noble gas.", "properties": {"work of separation": {"bar": "missed, with an error in a change of 1.18 J/m², against a bar of 0.45 and 1.44 for predicting no change", "least_change_taken_as_resolved": "1.45 J/m²"}, "contact potential": {"bar": "missed, with an error in a change of 0.41 eV, against a bar of 0.30 and 0.82 for predicting no change", "least_change_taken_as_resolved": "0.45 eV"}}}, "warnings": ["Nothing tests how far the two crystals would react in time, or whether this interface could be grown. Other faces, endings or oxygen contents can give very different values."], "substrate": {"formula": "Nb2B3", "space_group": "Cmcm", "lattice_lengths_A": [3.302, 19.476, 3.123], "face": "(010)", "cells_in_the_ending": 1, "outer_planes_before_relaxing": "Nb, B at 0.7 Å, B at 1.7 Å, Nb at 2.6 Å", "on_the_relaxed_bare_face": "each element's outermost atom lies at a depth of 0.0 Å for Nb and 0.7 Å for B", "bare_work_function_eV": 4.17}, "film": {"formula": "NbP", "space_group": "I4_1md", "lattice_lengths_A": [3.334, 3.334, 11.399], "face": "(103)", "cells_in_the_ending": 1, "outer_planes_before_relaxing": "P, NbP at 0.6 Å, Nb at 1.3 Å, P at 2.5 Å", "on_the_relaxed_bare_face": "each element's outermost atom lies at a depth of 0.0 Å for P and 0.7 Å for Nb", "note": "The lattice lengths are the unstrained crystal's, and the bare levels the strained film's.", "bare_work_function_eV": 4.98}, "fit": "2 cells of NbP(103) on 5 of Nb₂B₃(010), with [010] along [100], in 51.6 Å² and 140 atoms; the film is strained by +3.0% and −1.0% in the plane and −0.3% along its normal", "values": {"work_of_separation_J_per_m2": 4.21, "shortest_distance_across_A": 2.42, "contact_potential_eV": 0.82}, "standard_errors": {}, "definitions": {"work_of_separation_J_per_m2": "The energy to part the interface into two relaxed slabs, with the film still strained.", "shortest_distance_across_A": "The shortest distance between an atom of the substrate and one of the film.", "contact_potential_eV": "The film's work function less the substrate's, on the bare faces that join."}, "search": ["the learned potential PET-MAD, with D3's dispersion, relaxed 32 placings, and has a work of separation of 4.54 J/m² for this one", "Nb₂B₃ ends, before relaxing and in one cell of its face, in Nb, B at 0.7 Å, B at 1.7 Å, Nb at 2.6 Å", "NbP ends, before relaxing and in one cell of its face, in P, NbP at 0.6 Å, Nb at 1.3 Å, P at 2.5 Å"], "other_endings": [], "bonding": "shortest distance across 2.42 Å (P–Nb, the film's atom first); contacts within 1.17 times their covalent radii and 0.7 Å of both atoms' shortest: P–Nb 15.5 per nm² at 2.42–2.66 Å, Nb–Nb 7.8 per nm² at 2.75–3.23 Å", "structure": {"cell_A": [[0.0, 3.302, 0.0], [-15.616, 0.0, 0.0], [0.0, 0.0, 43.2]], "symbols": "Nb B B Nb B B Nb B B Nb Nb B B Nb B B Nb B B Nb Nb B B Nb B B Nb B B Nb Nb B B Nb B B Nb B B Nb Nb B B Nb B B Nb B B Nb Nb B B Nb B B Nb B B Nb Nb B B Nb B B Nb B B Nb Nb B B Nb B B Nb B B Nb Nb B B Nb B B Nb B B Nb Nb B B Nb B B Nb B B Nb Nb Nb P P Nb Nb P P Nb Nb P P Nb Nb P P Nb Nb P P Nb Nb P P Nb Nb P P Nb Nb P P Nb Nb P P Nb Nb P P", "substrate_atoms": 100, "positions_from_the_learned_potential_A": [[-11.71, 1.65, 6.54], [-10.15, 3.3, 7.24], [-11.71, 3.3, 8.18], [-10.15, 1.65, 9.1], [-11.71, 3.3, 9.98], [-10.15, 3.3, 10.88], [-11.71, 1.65, 11.75], [-10.15, 3.3, 12.66], [-11.71, 3.3, 13.63], [-10.15, 1.65, 14.36], [-11.71, 3.3, 16.21], [-10.15, 1.65, 16.93], [-11.71, 1.65, 17.9], [-10.15, 3.3, 18.81], [-11.72, 1.65, 19.68], [-10.15, 1.65, 20.56], [-11.73, 0.0, 21.44], [-10.15, 1.65, 22.34], [-11.73, 1.65, 23.22], [-10.16, 0.0, 23.98], [-8.59, 1.65, 6.54], [-7.03, 3.3, 7.24], [-8.59, 3.3, 8.18], [-7.03, 1.65, 9.1], [-8.59, 3.3, 9.98], [-7.03, 3.3, 10.88], [-8.59, 1.65, 11.75], [-7.03, 3.3, 12.66], [-8.59, 3.3, 13.63], [-7.03, 1.65, 14.36], [-8.59, 3.3, 16.21], [-7.03, 1.65, 16.93], [-8.59, 1.65, 17.9], [-7.03, 3.3, 18.81], [-8.58, 1.65, 19.68], [-7.02, 1.65, 20.6], [-8.56, 0.0, 21.47], [-7.03, 1.65, 22.43], [-8.59, 1.65, 23.3], [-7.07, 0.0, 24.26], [-5.46, 1.65, 6.54], [-3.9, 3.3, 7.24], [-5.47, 3.3, 8.18], [-3.9, 1.65, 9.1], [-5.47, 3.3, 9.98], [-3.9, 3.3, 10.88], [-5.47, 1.65, 11.75], [-3.9, 3.3, 12.66], [-5.47, 3.3, 13.63], [-3.9, 1.65, 14.36], [-5.47, 3.3, 16.21], [-3.9, 1.65, 16.93], [-5.47, 1.65, 17.9], [-3.9, 3.3, 18.81], [-5.47, 1.65, 19.69], [-3.91, 1.65, 20.58], [-5.48, 0.0, 21.5], [-3.91, 1.65, 22.38], [-5.48, 1.65, 23.3], [-3.88, 0.0, 24.11], [-2.34, 1.65, 6.54], [-0.78, 3.3, 7.24], [-2.34, 3.3, 8.18], [-0.78, 1.65, 9.1], [-2.34, 3.3, 9.98], [-0.78, 3.3, 10.88], [-2.34, 1.65, 11.75], [-0.78, 3.3, 12.66], [-2.34, 3.3, 13.63], [-0.78, 1.65, 14.36], [-2.34, 3.3, 16.21], [-0.78, 1.65, 16.93], [-2.34, 1.65, 17.9], [-0.78, 3.3, 18.81], [-2.34, 1.65, 19.68], [-0.78, 1.65, 20.57], [-2.34, 0.0, 21.45], [-0.77, 1.65, 22.37], [-2.32, 1.65, 23.23], [-0.74, 3.3, 24.08], [-14.83, 1.65, 6.54], [-13.27, 3.3, 7.24], [-14.84, 3.3, 8.18], [-13.27, 1.65, 9.1], [-14.84, 3.3, 9.98], [-13.27, 3.3, 10.88], [-14.84, 1.65, 11.75], [-13.27, 3.3, 12.66], [-14.84, 3.3, 13.63], [-13.27, 1.65, 14.36], [-14.84, 3.3, 16.21], [-13.27, 1.65, 16.93], [-14.84, 1.65, 17.9], [-13.27, 3.3, 18.81], [-14.84, 1.65, 19.68], [-13.28, 1.65, 20.58], [-14.83, 0.0, 21.47], [-13.28, 1.65, 22.4], [-14.82, 1.65, 23.28], [-13.27, 0.0, 24.2], [-4.09, 1.65, 36.56], [-0.6, 1.65, 36.2], [-6.0, 0.0, 36.66], [-2.39, 3.3, 35.9], [-6.2, 1.65, 34.58], [-2.86, 1.65, 33.93], [-0.25, 1.65, 33.84], [-4.72, 0.0, 33.29], [-0.66, 0.0, 32.0], [-5.1, 1.65, 31.4], [-2.52, 1.65, 31.38], [-14.77, 1.65, 30.77], [-2.92, 0.0, 29.54], [-15.14, 0.0, 28.86], [-4.79, 1.65, 28.92], [-1.38, 1.65, 28.4], [-5.19, 0.0, 27.06], [-1.87, 0.0, 26.61], [-14.9, 0.0, 26.24], [-3.64, 1.65, 26.01], [-11.89, 0.0, 36.56], [-8.41, 3.3, 36.2], [-13.81, 1.65, 36.66], [-10.2, 1.65, 35.9], [-14.01, 0.0, 34.58], [-10.67, 0.0, 33.93], [-8.06, 0.0, 33.84], [-12.53, 1.65, 33.29], [-8.46, 1.65, 32.0], [-12.91, 0.0, 31.4], [-10.33, 0.0, 31.38], [-6.97, 0.0, 30.77], [-10.71, 1.65, 29.49], [-7.36, 1.65, 28.87], [-12.58, 0.0, 28.9], [-9.2, 0.0, 28.28], [-13.07, 1.65, 27.02], [-9.53, 1.65, 26.4], [-6.98, 1.65, 26.29], [-11.45, 0.0, 26.02]], "relaxed_positions_A": [[-11.71, 1.65, 6.54], [-10.15, 3.3, 7.24], [-11.71, 3.3, 8.18], [-10.15, 1.65, 9.1], [-11.71, 3.3, 9.98], [-10.15, 3.3, 10.88], [-11.71, 1.65, 11.75], [-10.15, 3.3, 12.66], [-11.71, 3.3, 13.63], [-10.15, 1.65, 14.36], [-11.71, 3.3, 16.21], [-10.15, 1.65, 16.93], [-11.71, 1.65, 17.9], [-10.15, 3.3, 18.81], [-11.72, 1.65, 19.69], [-10.15, 1.65, 20.58], [-11.72, 0.0, 21.47], [-10.15, 1.65, 22.37], [-11.73, 1.65, 23.26], [-10.17, 0.0, 24.0], [-8.59, 1.65, 6.54], [-7.03, 3.3, 7.24], [-8.59, 3.3, 8.18], [-7.03, 1.65, 9.1], [-8.59, 3.3, 9.98], [-7.03, 3.3, 10.88], [-8.59, 1.65, 11.75], [-7.03, 3.3, 12.66], [-8.59, 3.3, 13.63], [-7.03, 1.65, 14.36], [-8.59, 3.3, 16.21], [-7.03, 1.65, 16.93], [-8.59, 1.65, 17.9], [-7.03, 3.3, 18.81], [-8.58, 1.65, 19.7], [-7.02, 1.65, 20.6], [-8.57, 0.0, 21.48], [-7.03, 1.65, 22.47], [-8.6, 1.65, 23.32], [-7.07, 0.0, 24.3], [-5.46, 1.65, 6.54], [-3.9, 3.3, 7.24], [-5.47, 3.3, 8.18], [-3.9, 1.65, 9.1], [-5.47, 3.3, 9.98], [-3.9, 3.3, 10.88], [-5.47, 1.65, 11.75], [-3.9, 3.3, 12.66], [-5.47, 3.3, 13.63], [-3.9, 1.65, 14.36], [-5.47, 3.3, 16.21], [-3.9, 1.65, 16.93], [-5.47, 1.65, 17.9], [-3.9, 3.3, 18.81], [-5.47, 1.65, 19.71], [-3.91, 1.65, 20.6], [-5.48, 0.0, 21.53], [-3.91, 1.65, 22.41], [-5.48, 1.65, 23.33], [-3.89, 0.0, 24.13], [-2.34, 1.65, 6.54], [-0.78, 3.3, 7.24], [-2.34, 3.3, 8.18], [-0.78, 1.65, 9.1], [-2.34, 3.3, 9.98], [-0.78, 3.3, 10.88], [-2.34, 1.65, 11.75], [-0.78, 3.3, 12.66], [-2.34, 3.3, 13.63], [-0.78, 1.65, 14.36], [-2.34, 3.3, 16.21], [-0.78, 1.65, 16.93], [-2.34, 1.65, 17.9], [-0.78, 3.3, 18.81], [-2.34, 1.65, 19.7], [-0.78, 1.65, 20.59], [-2.34, 0.0, 21.48], [-0.77, 1.65, 22.42], [-2.32, 1.65, 23.27], [-0.75, 3.3, 24.13], [-14.83, 1.65, 6.54], [-13.27, 3.3, 7.24], [-14.84, 3.3, 8.18], [-13.27, 1.65, 9.1], [-14.84, 3.3, 9.98], [-13.27, 3.3, 10.88], [-14.84, 1.65, 11.75], [-13.27, 3.3, 12.66], [-14.84, 3.3, 13.63], [-13.27, 1.65, 14.36], [-14.84, 3.3, 16.21], [-13.27, 1.65, 16.93], [-14.84, 1.65, 17.9], [-13.27, 3.3, 18.81], [-14.83, 1.65, 19.7], [-13.28, 1.65, 20.59], [-14.83, 0.0, 21.5], [-13.28, 1.65, 22.44], [-14.82, 1.65, 23.31], [-13.26, 0.0, 24.22], [-4.07, 1.65, 36.64], [-0.59, 1.65, 36.28], [-5.98, 0.0, 36.74], [-2.37, 3.3, 35.98], [-6.19, 1.65, 34.66], [-2.84, 1.65, 34.01], [-0.23, 1.65, 33.92], [-4.7, -0.0, 33.37], [-0.64, 0.0, 32.08], [-5.08, 1.65, 31.48], [-2.5, 1.65, 31.46], [-14.74, 1.65, 30.85], [-2.91, 0.0, 29.6], [-15.12, 0.0, 28.93], [-4.77, 1.65, 28.99], [-1.35, 1.65, 28.46], [-5.19, 0.0, 27.11], [-1.85, 0.0, 26.65], [-14.85, 0.0, 26.31], [-3.64, 1.65, 26.04], [-11.88, 0.0, 36.64], [-8.39, 3.3, 36.28], [-13.79, 1.65, 36.74], [-10.18, 1.65, 35.98], [-13.99, 0.0, 34.66], [-10.65, -0.0, 34.01], [-8.04, 0.0, 33.92], [-12.51, 1.65, 33.37], [-8.44, 1.65, 32.08], [-12.89, 0.0, 31.48], [-10.31, -0.0, 31.46], [-6.94, 0.0, 30.84], [-10.7, 1.65, 29.57], [-7.34, 1.65, 28.93], [-12.55, 0.0, 28.98], [-9.19, 0.0, 28.36], [-13.03, 1.65, 27.09], [-9.54, 1.65, 26.49], [-6.98, 1.65, 26.34], [-11.44, 0.0, 26.06]], "largest_force_eV_per_A": 0.021}, "run_times": ["structure search with the learned potential PET-MAD and D3 (140 atoms): 127 s on 16 vCPUs (Intel Xeon).", "r²SCAN+rVV10 relaxation of a slab in our DFT code, 2 runs (40 to 140 atoms): 39 to 326 s each on 16 vCPUs (AMD EPYC).", "r²SCAN+rVV10 single point of a slab in our DFT code, 2 runs (40 to 140 atoms): 25 to 183 s each on 16 vCPUs (Intel Xeon).", "r²SCAN+rVV10 relaxation of a slab in our DFT code (100 atoms): 491 s on 16 vCPUs (AMD EPYC).", "r²SCAN+rVV10 single point of a slab in our DFT code (100 atoms): 223 s on 16 vCPUs (AMD EPYC)."]}